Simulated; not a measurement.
{"material": "amorphous Ge₄₇Te₅₃", "family": "selector and phase-change alloys", "design": {"base": "Ge", "second": "Te", "second_percent": 53, "third": null, "third_percent": 0, "fourth": null, "fourth_percent": 0}, "nominal_atomic_percent": {"Ge": 47.0, "Te": 53.0}, "method": "One cell of this glass, which learned potentials quenched from the melt and DFT then relaxed. One cell's values scatter about the glass's. The melts were cooled under a load, which was chosen to bring six trial glasses near their measured densities. So fast a quench leaves more disorder than a real glass has, and the composition may really crystallise or unmix. VASP then calculated the cells in r²SCAN+rVV10 at one k-point, without spin. A cell counts as relaxed if no force is over 0.15 eV/Å. A learned potential proposes how the ions follow a strain or a field, and directions in which it slides are pinned. That can leave one cell's modulus a fifth too high. The moduli are Voigt's averages, an upper bound. Neighbours are counted within 0.4 Å of the sum of their covalent radii but not across four-membered rings, and their means are over the atoms. The mean bond length averages each kind of bond's median. The formation energy is from the elements' crystals and molecules, whose runs had their own cutoff and k-meshes, with no correction. The electrons' responses are plain r²SCAN's. The spectrum is of independent electrons on a finer mesh, with the empty bands raised by HSE06's shift. Tauc's line is fitted where α is 100,000 to 400,000 per cm. The index is at 1550 nm, from that spectrum alone. The index leaves out the defects' absorption, below the Tauc gap or under 0.25 eV in r²SCAN. A nearly gapless cell's index can be a fifth from the others'.", "check_against_measurements": {"summary": "Against measurements on chalcogenide films and glasses, this method's mean error, and its root-mean-square error in a change, were: density 3% low and 4% (32 cases, and 1 with no value); Young's modulus 14% low and 20% (32 cases); index 7% high and 11% (18 cases); dielectric constant κ 4% high and 24% (8 cases, and 2 with no value); Tauc gap 22% low and 29% (27 cases). Over amorphous materials of all sorts, they were 1% high and 2% for 50 bond lengths, and 1% high and 13% for 53 coordination numbers. Between like materials the Tauc gap did no better than predicting no change. There were too few cases to judge dielectric constant κ. No formation energy or thermal conductivity was compared.", "properties": {"density": {"bar": "met", "least_change_taken_as_resolved": "10%"}, "Young's modulus": {"bar": "missed, with an error in a change of 20%, against a bar of 13% and 44% for predicting no change", "least_change_taken_as_resolved": "22%"}, "refractive index": {"bar": "missed, with an error in a change of 11%, against a bar of 3.5% and 22% for predicting no change", "least_change_taken_as_resolved": "13%"}, "mean bond length": {"bar": "missed, with an error in a change of 2.7% among films, against a bar of 2% and 22% for predicting no change", "least_change_taken_as_resolved": "4%"}, "mean coordination number": {"bar": "missed, with an error in a change of 13% (15% among films), against a bar of 10% and 69% for predicting no change", "least_change_taken_as_resolved": "17%"}}, "failed": {"Tauc gap, between like materials": "an error in a change of 29%, against a bar of 9% and 24% for predicting no change"}}, "atoms_in_the_cell": {"Ge": 47, "Te": 53}, "density_g_per_cm3": 5.571, "youngs_modulus_gpa": 25.48, "mean_coordination": 2.84, "mean_bond_length_angstrom": 2.724, "formation_energy_ev_per_atom": 0.064, "bulk_modulus_gpa": 22.124, "shear_modulus_gpa": 9.74, "failures": [], "structure_from_the_learned_potential": {"cubic_cell_side_angstrom": 14.428, "positions_angstrom": {"Ge": [[0.549, 9.966, 8.339], [10.894, 8.086, 1.042], [7.828, 14.24, 6.585], [0.84, 5.742, 1.286], [12.616, 2.84, 10.109], [1.771, 6.831, 5.52], [10.457, 1.717, 0.878], [3.474, 12.659, 13.481], [0.059, 10.785, 12.04], [11.032, 11.314, 10.987], [13.582, 9.593, 2.868], [9.812, 7.715, 10.518], [5.859, 13.238, 7.904], [8.912, 7.724, 8.137], [11.232, 4.07, 1.856], [1.489, 2.385, 8.539], [12.862, 1.326, 3.997], [9.837, 10.109, 4.109], [13.908, 2.789, 14.229], [4.38, 9.418, 14.046], [10.087, 4.033, 5.497], [12.678, 0.232, 11.157], [2.93, 11.803, 2.751], [10.426, 4.106, 9.846], [4.668, 5.81, 0.245], [8.53, 0.8, 12.146], [1.454, 2.557, 11.063], [4.51, 3.261, 14.394], [5.811, 6.61, 7.087], [3.483, 5.978, 11.025], [9.4, 11.991, 7.437], [11.107, 14.265, 5.215], [7.472, 0.617, 1.22], [4.22, 4.667, 6.972], [2.766, 1.24, 6.476], [3.524, 12.3, 11.08], [5.73, 10.028, 5.251], [12.596, 9.959, 9.52], [5.482, 13.659, 1.641], [6.982, 4.521, 11.338], [14.223, 6.397, 9.155], [4.618, 13.214, 4.12], [7.191, 8.082, 2.121], [14.034, 12.59, 4.79], [7.038, 3.99, 2.696], [7.035, 11.543, 10.978], [6.463, 1.782, 5.805]], "Te": [[1.416, 7.605, 3.02], [13.597, 3.13, 7.634], [4.608, 1.472, 3.949], [12.866, 13.095, 7.025], [6.459, 7.555, 13.722], [7.299, 2.708, 13.973], [9.232, 13.601, 14.402], [9.814, 13.284, 9.813], [8.898, 1.438, 3.263], [12.243, 12.004, 2.993], [10.851, 9.574, 7.52], [7.166, 12.569, 4.535], [0.569, 0.692, 12.672], [1.678, 3.307, 1.396], [5.344, 14.038, 10.387], [1.559, 11.154, 14.319], [1.16, 12.438, 10.053], [5.93, 6.614, 9.872], [5.925, 11.86, 14.049], [2.353, 6.905, 13.857], [4.945, 2.319, 7.945], [13.335, 9.117, 0.243], [14.209, 4.496, 11.629], [4.655, 9.687, 2.717], [2.297, 4.992, 8.772], [12.842, 0.703, 1.416], [8.142, 2.849, 9.546], [7.772, 8.301, 4.974], [9.051, 10.154, 1.495], [0.904, 0.352, 4.157], [2.379, 4.289, 5.138], [11.001, 1.97, 12.533], [3.545, 0.465, 0.321], [10.719, 5.712, 7.698], [9.123, 5.708, 2.356], [10.28, 1.757, 6.957], [3.436, 12.993, 6.868], [12.795, 3.966, 4.078], [1.411, 10.704, 4.756], [1.447, 8.331, 10.28], [7.213, 4.239, 5.438], [5.053, 6.0, 2.81], [4.664, 9.956, 11.083], [9.133, 9.749, 12.067], [12.392, 7.818, 11.016], [6.974, 10.818, 8.262], [12.341, 12.393, 12.955], [13.985, 7.61, 6.625], [11.569, 7.952, 3.694], [12.725, 5.73, 0.414], [9.532, 5.533, 11.971], [3.69, 8.273, 6.678], [3.974, 3.274, 11.731]]}}, "structure_relaxed_by_dft": {"cubic_cell_side_angstrom": 14.476, "positions_angstrom": {"Ge": [[0.639, 10.01, 8.381], [10.915, 8.095, 1.089], [7.853, 14.278, 6.643], [0.755, 5.808, 1.201], [12.705, 2.769, 9.966], [1.712, 6.787, 5.587], [10.433, 1.53, 0.703], [3.479, 12.678, 13.494], [0.071, 10.839, 12.006], [11.07, 11.379, 11.068], [13.507, 9.653, 3.142], [9.919, 7.779, 10.529], [5.861, 13.203, 7.896], [8.989, 7.944, 8.16], [11.142, 3.963, 1.893], [1.545, 2.439, 8.597], [12.84, 1.309, 3.982], [9.767, 10.106, 4.12], [13.937, 2.839, 14.273], [4.398, 9.431, 14.21], [10.097, 4.116, 5.404], [12.744, 0.207, 11.173], [2.874, 11.818, 2.675], [10.522, 4.132, 9.805], [4.652, 5.807, 0.219], [8.577, 0.773, 12.077], [1.471, 2.567, 11.124], [4.549, 3.199, 14.466], [5.79, 6.706, 6.949], [3.732, 5.978, 11.144], [9.514, 12.08, 7.458], [11.15, 14.24, 5.298], [7.496, 0.623, 1.255], [4.258, 4.69, 7.035], [2.813, 1.183, 6.561], [3.588, 12.346, 11.082], [5.705, 10.122, 5.237], [12.753, 10.106, 9.659], [5.455, 13.715, 1.625], [7.155, 4.555, 11.318], [14.264, 6.393, 9.241], [4.646, 13.206, 4.031], [7.134, 8.026, 2.147], [14.13, 12.771, 4.847], [7.022, 4.03, 2.737], [7.083, 11.588, 10.987], [6.472, 1.74, 5.782]], "Te": [[1.202, 7.581, 3.094], [13.769, 3.399, 7.631], [4.601, 1.426, 3.936], [13.023, 13.254, 7.12], [6.463, 7.583, 13.817], [7.304, 2.691, 13.983], [9.171, 13.586, 14.398], [9.951, 13.383, 9.849], [8.954, 1.448, 3.297], [12.246, 12.153, 3.109], [11.045, 9.729, 7.57], [7.247, 12.609, 4.573], [0.57, 0.708, 12.749], [1.623, 3.379, 1.404], [5.409, 14.1, 10.39], [1.563, 11.146, 14.334], [1.196, 12.507, 10.078], [6.103, 6.569, 9.755], [5.939, 11.862, 14.117], [2.289, 6.931, 13.819], [4.978, 2.319, 7.954], [13.349, 9.251, 0.511], [14.197, 4.453, 11.703], [4.542, 9.643, 2.724], [2.395, 5.074, 8.915], [12.877, 0.673, 1.367], [8.275, 2.767, 9.607], [7.753, 8.371, 5.011], [8.986, 10.091, 1.523], [0.918, 0.476, 4.12], [2.404, 4.236, 5.224], [11.065, 1.927, 12.495], [3.435, 0.42, 0.355], [10.648, 5.768, 7.664], [9.109, 5.775, 2.383], [10.346, 1.834, 6.943], [3.405, 12.92, 6.919], [12.816, 3.947, 4.081], [1.295, 10.739, 4.682], [1.484, 8.384, 10.324], [7.22, 4.213, 5.466], [4.979, 5.975, 2.829], [4.741, 10.014, 11.026], [9.164, 9.775, 12.119], [12.486, 7.882, 11.054], [7.141, 10.824, 8.312], [12.422, 12.476, 13.018], [14.0, 7.644, 6.719], [11.479, 7.917, 3.786], [12.687, 5.639, 0.378], [9.661, 5.567, 11.971], [3.597, 8.335, 6.716], [4.02, 3.21, 11.769]]}}, "run_times": ["melt and quench on a learned NEP in LAMMPS, and an anneal on PET-MAD-S 1.6, 6 runs (100 atoms): 1,084 to 1,390 s each on 4 vCPUs (AMD EPYC, Intel Xeon).", "r²SCAN+rVV10 relaxation in VASP, 6 runs (100 atoms): 621 to 881 s each on 16 vCPUs (AMD EPYC, Intel Xeon).", "r²SCAN response to a field in VASP, with no result, 3 runs: 65 to 154 s each on 16 vCPUs (AMD EPYC, Intel Xeon).", "r²SCAN+rVV10 elastic constants in VASP, 5 runs (100 atoms): 670 to 1,339 s each on 16 vCPUs (AMD EPYC, Intel Xeon).", "HSE06 levels in VASP, 4 runs (100 atoms): 157 to 227 s each on 16 vCPUs (AMD EPYC, Intel Xeon).", "r²SCAN optical spectrum in VASP, 4 runs (100 atoms): 340 to 856 s each on 16 vCPUs (AMD EPYC, Intel Xeon).", "r²SCAN response to a field in VASP (100 atoms): 3,559 s on 16 vCPUs (AMD EPYC).", "r²SCAN+rVV10 force constants in VASP (100 atoms): 841 s on 16 vCPUs (AMD EPYC).", "r²SCAN+rVV10 elastic constants in VASP, with no result: 247 s on 16 vCPUs (Intel Xeon)."]}